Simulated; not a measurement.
{"material": "amorphous BGaO₃ on monolayer MoS₂", "family": "amorphous insulators on monolayer channels", "design": {"channel": "MoS2", "host": "Ga", "guest": "B", "share": 0.5, "nitrogen": 0}, "what": "one periodic stack of amorphous BGaO₃ and monolayer MoS₂, with two interfaces", "formula": "Ga28Mo12B28H8O88S24", "method": "A stack is periodic, with one perfect trigonal prismatic sheet of 12 formula units between the two faces of a film of the insulator. The film was melted and quenched alone by the learned potential PET-MAD, with every mass set to 25 u, and four hydrogens on each face, which extra anions balance (two H₂O in an oxide). Restraints kept it within 21 Å, the anions apart, and each hydrogen on an anion near its face. That potential, with D3's dispersion, laid the sheet on the film and set the stack's height. Then r²SCAN+rVV10 relaxed its atoms for up to about eight steps at Γ, and r²SCAN at one other k-point lined up the sheet and the film's middle by the potentials at their atoms. The insulator's edges are medians over 6 cells of the glass alone, which PET-MAD quenched and r²SCAN relaxed. They are from PBE0 with 1/ε∞ of exact exchange, in one snapshot of PET-MAD's zero-point and 300 K vibrations. The sheet is cut from the 2H crystal, as r²SCAN+rVV10 relaxes that. Its edges are the free sheet's in HSE06, each moved as spin–orbit coupling moves r²SCAN's. The code is our DFT code, but for the crystal, the spin–orbit shifts and the glass's ε∞, which are VASP's.", "check_against_measurements": {"summary": "This method failed its check, against 20 barriers for holes by photoemission on MoS₂ and WS₂ of one or more layers. A change of insulator was 1.31 eV off (root mean square), where 0.5 was allowed and predicting no change gives 1.28. The values were 1.0 eV off, and the worst, one each of TiO₂ and ZnO, 2.5 eV. Three changes of channel on silica were 0.95 eV off, against 0.57. Six conduction edges by internal photoemission were from 0.4 eV too low to 1.4 eV too high. These figures are from before hydrogen was tethered to the anions in the melt. The channel's gap, which the barrier for electrons subtracts, is unchecked, as are the density, the permittivity and the bonds.", "properties": {}}, "caveats": ["The barriers rest on the dipoles of the film's faces, which the potential and the assumed amount of hydrogen set, and the standard errors leave that out. The potential feels no long-range field, and nothing keeps a film unpolarised. So a stack's barriers are for the film's middle, between faces whose own can differ by 2 eV. An insulator that is grown on a sheet may meet it quite differently, and its screening of the sheet's gap isn't included.", "A stack has a gap if r²SCAN gives it over 0.3 eV at its one k-point. The others are averaged in, and the mean is unsound if they are the majority.", "By our own rule, a cell is partly crystallised if its cations' strongest Bragg peak is over half a perfect crystal's. Glassy ones have 0.15 to 0.4 of it, and some lie between.", "The hybrid's gaps of these glasses can miss those of real films by about 2 eV either way. Silica's is 9.9 eV against a measured 8.9 (Afanas'ev and Stesmans, 2000).", "The quick quench leaves defects in some films, such as molecules of water, or silicon with under four anions."], "this_stack": {"electron_barrier_ev": 0.685, "hole_barrier_ev": 4.168, "r2scan_gap_at_one_k_point_ev": 1.92}, "mean_of_all_stacks": {"electron_barrier_ev": 1.226, "hole_barrier_ev": 3.627, "percent_with_a_gap": 100.0}, "partly_crystallised": false, "strongest_bragg_peak_of_the_cations": 0.151, "closest_pair_across_without_hydrogen": {"atoms": "S–O", "angstrom": 2.83}, "hydrogens_on_no_anion": 0, "oxygens_with_two_or_more_hydrogens": 1, "quench_ps": 15.0, "structure_from_learned_potential": {"lattice_angstrom": [[11.0, 0.0, 0.0], [-5.5, 9.526, 0.0], [0.0, 0.0, 25.96]], "sites_fractional": [["Mo", 0.1826, 0.683, 0.062], ["S", 0.8488, 0.3495, 0.001], ["S", 0.8483, 0.3496, 0.1209], ["Mo", 0.3496, 0.0158, 0.0609], ["S", 0.0161, 0.6824, 0.0014], ["S", 0.014, 0.6827, 0.1212], ["Mo", 0.1824, 0.1822, 0.0615], ["S", 0.8484, 0.8491, 0.0007], ["S", 0.8476, 0.8486, 0.1195], ["Mo", 0.3497, 0.5158, 0.0624], ["S", 0.0157, 0.1827, 0.0016], ["S", 0.0143, 0.1828, 0.1208], ["Mo", 0.5151, 0.8492, 0.0614], ["S", 0.1847, 0.5173, 0.0031], ["S", 0.1811, 0.5154, 0.122], ["Mo", 0.5156, 0.3485, 0.0618], ["S", 0.1829, 0.0167, 0.0011], ["S", 0.1834, 0.0154, 0.1205], ["Mo", 0.6806, 0.6816, 0.0605], ["S", 0.3505, 0.3495, 0.0026], ["S", 0.3486, 0.348, 0.122], ["Mo", 0.8478, 0.0159, 0.0608], ["S", 0.5133, 0.682, 0.0016], ["S", 0.5169, 0.6841, 0.1216], ["Mo", 0.6813, 0.1824, 0.061], ["S", 0.3486, 0.8482, 0.0016], ["S", 0.3495, 0.8504, 0.1214], ["Mo", 0.8479, 0.5156, 0.061], ["S", 0.515, 0.183, 0.0012], ["S", 0.5154, 0.1819, 0.1213], ["Mo", 0.0158, 0.8493, 0.0607], ["S", 0.6806, 0.5144, 0.0011], ["S", 0.6818, 0.5167, 0.1209], ["Mo", 0.0153, 0.3494, 0.0612], ["S", 0.6808, 0.0152, 0.001], ["S", 0.6821, 0.0168, 0.121], ["O", 0.8755, 0.5864, 0.5366], ["Ga", 0.814, 0.6646, 0.5897], ["O", 0.5967, 0.2852, 0.6878], ["O", 0.5714, 0.2035, 0.4916], ["Ga", 0.1417, 0.0148, 0.4332], ["O", 0.7491, 0.2394, 0.2365], ["O", 0.781, 0.9809, 0.2399], ["O", 0.4194, 0.3674, 0.522], ["B", 0.2023, 0.4892, 0.4969], ["O", 0.1435, 0.5732, 0.5048], ["O", 0.1662, 0.4135, 0.618], ["O", 0.6491, 0.6118, 0.622], ["O", 0.2712, 0.5928, 0.3581], ["Ga", 0.9577, 0.4716, 0.5303], ["O", 0.5171, 0.541, 0.8912], ["O", 0.2684, 0.4078, 0.2768], ["B", 0.1715, 0.0962, 0.5275], ["B", 0.4487, 0.6965, 0.5861], ["O", 0.7902, 0.4974, 0.866], ["Ga", 0.1642, 0.0285, 0.6277], ["O", 0.1385, 0.1425, 0.7941], ["Ga", 0.2192, 0.5886, 0.6495], ["O", 0.8015, 0.3839, 0.3112], ["Ga", 0.494, 0.2528, 0.6283], ["Ga", 0.0844, 0.1909, 0.6927], ["B", 0.6051, 0.9397, 0.4426], ["O", 0.7283, 0.9912, 0.4157], ["O", 0.3449, 0.1485, 0.7625], ["O", 0.4182, 0.5752, 0.5612], ["O", 0.3717, 0.8525, 0.5193], ["O", 0.2637, 0.7839, 0.3182], ["O", 0.5077, 0.5754, 0.3654], ["Ga", 0.1705, 0.5986, 0.8432], ["O", 0.7886, 0.2226, 0.8644], ["O", 0.0816, 0.0698, 0.4888], ["B", 0.245, 0.6969, 0.3574], ["O", 0.487, 0.9882, 0.8135], ["O", 0.0154, 0.7454, 0.3654], ["B", 0.778, 0.3626, 0.2579], ["Ga", 0.1441, 0.8446, 0.3068], ["Ga", 0.6673, 0.8102, 0.2715], ["O", 0.8303, 0.7863, 0.5336], ["O", 0.0016, 0.4866, 0.8036], ["Ga", 0.5318, 0.2286, 0.7548], ["B", 0.3933, 0.8453, 0.8044], ["O", 0.9698, 0.1993, 0.6365], ["B", 0.0222, 0.3274, 0.6095], ["O", 0.8265, 0.011, 0.5804], ["B", 0.4787, 0.442, 0.3819], ["O", 0.6981, 0.6563, 0.7129], ["B", 0.5209, 0.9253, 0.534], ["O", 0.1954, 0.3475, 0.9133], ["B", 0.0371, 0.1782, 0.7965], ["Ga", 0.9055, 0.4073, 0.8666], ["O", 0.322, 0.5623, 0.4649], ["O", 0.1649, 0.365, 0.5172], ["O", 0.3559, 0.2912, 0.8334], ["O", 0.6319, 0.9712, 0.4951], ["O", 0.8165, 0.7236, 0.4133], ["O", 0.3864, 0.3427, 0.6292], ["Ga", 0.2834, 0.3639, 0.5691], ["O", 0.7205, 0.0846, 0.6475], ["O", 0.6118, 0.3589, 0.8068], ["O", 0.2058, 0.5475, 0.7188], ["O", 0.1265, 0.1649, 0.2946], ["B", 0.3693, 0.4032, 0.6737], ["O", 0.0087, 0.9969, 0.2109], ["O", 0.426, 0.3395, 0.3469], ["B", 0.8573, 0.4346, 0.4344], ["O", 0.4317, 0.7868, 0.7665], ["O", 0.4652, 0.5414, 0.684], ["Ga", 0.4145, 0.1701, 0.3564], ["O", 0.7926, 0.4743, 0.2299], ["O", 0.4777, 0.8537, 0.423], ["O", 0.7061, 0.8572, 0.344], ["O", 0.0105, 0.2332, 0.7516], ["O", 0.7998, 0.1097, 0.3357], ["O", 0.9353, 0.3515, 0.5821], ["Ga", 0.317, 0.7322, 0.4616], ["O", 0.7903, 0.6561, 0.3261], ["O", 0.1397, 0.8661, 0.5895], ["O", 0.7451, 0.6114, 0.7976], ["B", 0.6106, 0.6077, 0.6714], ["O", 0.5842, 0.1955, 0.3436], ["O", 0.1622, 0.1492, 0.575], ["O", 0.7336, 0.7082, 0.2317], ["Ga", 0.3742, 0.6015, 0.7589], ["O", 0.5498, 0.8241, 0.5628], ["B", 0.0666, 0.7373, 0.6173], ["B", 0.1405, 0.2945, 0.2776], ["O", 0.6156, 0.7183, 0.4715], ["O", 0.3355, 0.1228, 0.4218], ["Ga", 0.3265, 0.9649, 0.5634], ["O", 0.351, 0.0693, 0.6265], ["O", 0.0657, 0.024, 0.6815], ["O", 0.116, 0.6486, 0.617], ["Ga", 0.3763, 0.5699, 0.3089], ["B", 0.8233, 0.1371, 0.8386], ["O", 0.7243, 0.0293, 0.8093], ["O", 0.3945, 0.7122, 0.6297], ["Ga", 0.4406, 0.2513, 0.4747], ["O", 0.0782, 0.8241, 0.4533], ["B", 0.2792, 0.1915, 0.7948], ["Ga", 0.0261, 0.4196, 0.7433], ["O", 0.526, 0.5883, 0.7817], ["O", 0.2871, 0.0764, 0.5197], ["B", 0.6517, 0.6207, 0.763], ["Ga", 0.7371, 0.2281, 0.6865], ["O", 0.536, 0.0472, 0.5623], ["O", 0.064, 0.5211, 0.9011], ["O", 0.9587, 0.1586, 0.8389], ["O", 0.7545, 0.375, 0.3986], ["O", 0.2755, 0.7834, 0.834], ["O", 0.0661, 0.0393, 0.3741], ["O", 0.8709, 0.3652, 0.4735], ["O", 0.9445, 0.5869, 0.4362], ["O", 0.9027, 0.3834, 0.6938], ["B", 0.5858, 0.1878, 0.542], ["Ga", 0.726, 0.876, 0.5315], ["B", 0.7108, 0.4891, 0.8207], ["B", 0.8254, 0.0878, 0.6195], ["O", 0.0244, 0.2875, 0.2576], ["O", 0.9451, 0.7139, 0.6386], ["Ga", 0.8408, 0.1615, 0.2681], ["O", 0.6209, 0.289, 0.5784], ["O", 0.243, 0.0411, 0.3201], ["O", 0.5051, 0.4295, 0.4332], ["O", 0.2702, 0.5121, 0.8196], ["O", 0.4848, 0.7074, 0.2657], ["Ga", 0.8475, 0.6403, 0.2602], ["O", 0.1933, 0.7187, 0.4073], ["B", 0.7482, 0.9938, 0.3626], ["B", 0.6166, 0.0479, 0.7919], ["Ga", 0.4727, 0.5399, 0.4899], ["O", 0.2634, 0.3342, 0.7065], ["Ga", 0.8936, 0.7096, 0.4818], ["B", 0.0624, 0.7167, 0.4156], ["O", 0.644, 0.1447, 0.7529], ["B", 0.7117, 0.3136, 0.3509], ["B", 0.8712, 0.7051, 0.367], ["O", 0.0254, 0.7898, 0.2543], ["Ga", 0.6485, 0.7292, 0.4008], ["Ga", 0.3385, 0.4388, 0.8697], ["B", 0.1428, 0.0881, 0.3309], ["H", 0.0723, 0.074, 0.2329], ["H", 0.6551, 0.6384, 0.2119], ["H", 0.867, 0.9805, 0.2249], ["H", 0.0161, 0.9157, 0.2235], ["H", 0.1374, 0.3911, 0.9129], ["H", 0.8453, 0.5934, 0.8779], ["H", 0.4579, 0.3247, 0.8307], ["H", 0.5649, 0.613, 0.8656]]}, "structure_after_r2scan": {"lattice_angstrom": [[11.0, 0.0, 0.0], [-5.5, 9.526, 0.0], [0.0, 0.0, 25.96]], "sites_fractional": [["Mo", 0.2039, 0.6962, 0.0605], ["S", 0.8702, 0.3625, 0.9994], ["S", 0.8708, 0.3634, 0.1198], ["Mo", 0.3709, 0.0296, 0.0598], ["S", 0.038, 0.6964, 0.9997], ["S", 0.0363, 0.6959, 0.1203], ["Mo", 0.2034, 0.1958, 0.0604], ["S", 0.8705, 0.8633, 0.9993], ["S", 0.8686, 0.8603, 0.1189], ["Mo", 0.3709, 0.529, 0.0608], ["S", 0.0356, 0.1943, 0.0006], ["S", 0.0363, 0.1967, 0.1203], ["Mo", 0.5369, 0.8628, 0.0604], ["S", 0.2064, 0.5309, 0.0011], ["S", 0.2034, 0.529, 0.1208], ["Mo", 0.5372, 0.3622, 0.0603], ["S", 0.2041, 0.0301, 0.9997], ["S", 0.2045, 0.0287, 0.1198], ["Mo", 0.7031, 0.6956, 0.059], ["S", 0.371, 0.3621, 0.0008], ["S", 0.3706, 0.3618, 0.1209], ["Mo", 0.8696, 0.0291, 0.0603], ["S", 0.5355, 0.696, 0.9999], ["S", 0.5384, 0.6963, 0.1204], ["Mo", 0.7038, 0.1963, 0.0599], ["S", 0.3704, 0.8622, 1.0], ["S", 0.3705, 0.8633, 0.1205], ["Mo", 0.8707, 0.5297, 0.0597], ["S", 0.5372, 0.1963, 0.9996], ["S", 0.5376, 0.1957, 0.1204], ["Mo", 0.0372, 0.8626, 0.0597], ["S", 0.7032, 0.5285, 0.9994], ["S", 0.704, 0.5303, 0.1196], ["Mo", 0.0374, 0.363, 0.0599], ["S", 0.7032, 0.0289, 0.9999], ["S", 0.7034, 0.0302, 0.1203], ["O", 0.8681, 0.5854, 0.538], ["Ga", 0.8074, 0.6677, 0.5895], ["O", 0.5919, 0.2828, 0.6882], ["O", 0.5631, 0.2017, 0.4916], ["Ga", 0.1347, 0.0102, 0.4342], ["O", 0.7446, 0.2405, 0.2384], ["O", 0.7854, 0.9864, 0.2415], ["O", 0.4107, 0.366, 0.5214], ["B", 0.1958, 0.4902, 0.4979], ["O", 0.138, 0.5747, 0.5067], ["O", 0.1597, 0.4107, 0.6182], ["O", 0.6437, 0.6229, 0.6213], ["O", 0.2705, 0.5967, 0.3591], ["Ga", 0.9529, 0.4721, 0.533], ["O", 0.5174, 0.5267, 0.8885], ["O", 0.2679, 0.4091, 0.2795], ["B", 0.1651, 0.094, 0.5281], ["B", 0.4389, 0.6965, 0.5853], ["O", 0.7839, 0.4867, 0.868], ["Ga", 0.1585, 0.0256, 0.628], ["O", 0.1385, 0.1452, 0.7919], ["Ga", 0.207, 0.5853, 0.6495], ["O", 0.7904, 0.3842, 0.3132], ["Ga", 0.4889, 0.2521, 0.6292], ["Ga", 0.0812, 0.19, 0.6937], ["B", 0.5989, 0.9426, 0.443], ["O", 0.7218, 0.9954, 0.4162], ["O", 0.341, 0.1438, 0.7614], ["O", 0.4121, 0.575, 0.5614], ["O", 0.3667, 0.8526, 0.5199], ["O", 0.2615, 0.7892, 0.3203], ["O", 0.5047, 0.5773, 0.3661], ["Ga", 0.1668, 0.5807, 0.8424], ["O", 0.7831, 0.2145, 0.8639], ["O", 0.0748, 0.0672, 0.4895], ["B", 0.2422, 0.6995, 0.3585], ["O", 0.4826, 0.9668, 0.8054], ["O", 0.0086, 0.7412, 0.3661], ["B", 0.7718, 0.3636, 0.2595], ["Ga", 0.1391, 0.8448, 0.307], ["Ga", 0.6668, 0.815, 0.2713], ["O", 0.824, 0.7856, 0.5327], ["O", 0.9928, 0.4738, 0.8054], ["Ga", 0.5276, 0.2209, 0.7553], ["B", 0.397, 0.8212, 0.8], ["O", 0.9647, 0.1949, 0.6369], ["B", 0.0155, 0.3234, 0.6102], ["O", 0.822, 0.0079, 0.5799], ["B", 0.4777, 0.4442, 0.3819], ["O", 0.6843, 0.6437, 0.7132], ["B", 0.516, 0.9259, 0.5345], ["O", 0.1941, 0.3367, 0.9123], ["B", 0.036, 0.1788, 0.7964], ["Ga", 0.9015, 0.3983, 0.8707], ["O", 0.3155, 0.5633, 0.4658], ["O", 0.1577, 0.3653, 0.5179], ["O", 0.3483, 0.2654, 0.8391], ["O", 0.6261, 0.9714, 0.4957], ["O", 0.8109, 0.7229, 0.4138], ["O", 0.3841, 0.3449, 0.6289], ["Ga", 0.277, 0.3636, 0.5689], ["O", 0.7148, 0.0826, 0.6461], ["O", 0.6084, 0.3369, 0.8107], ["O", 0.1962, 0.5438, 0.7186], ["O", 0.1188, 0.1697, 0.3002], ["B", 0.3642, 0.4063, 0.6722], ["O", 0.0141, 0.0052, 0.211], ["O", 0.4291, 0.3426, 0.3469], ["B", 0.8501, 0.4298, 0.4367], ["O", 0.445, 0.759, 0.7669], ["O", 0.4539, 0.5481, 0.6804], ["Ga", 0.4068, 0.1691, 0.3558], ["O", 0.7892, 0.4759, 0.2315], ["O", 0.4707, 0.857, 0.4236], ["O", 0.7042, 0.8622, 0.3448], ["O", 0.0053, 0.2312, 0.7514], ["O", 0.797, 0.1149, 0.3366], ["O", 0.9273, 0.3463, 0.5831], ["Ga", 0.3117, 0.7335, 0.4619], ["O", 0.7859, 0.662, 0.326], ["O", 0.1366, 0.8622, 0.5915], ["O", 0.7312, 0.5869, 0.7959], ["B", 0.6019, 0.6105, 0.6705], ["O", 0.5758, 0.1895, 0.346], ["O", 0.1573, 0.148, 0.5756], ["O", 0.7318, 0.7133, 0.2317], ["Ga", 0.3629, 0.5708, 0.7565], ["O", 0.5445, 0.824, 0.5633], ["B", 0.0555, 0.7332, 0.6183], ["B", 0.1373, 0.2987, 0.2807], ["O", 0.6088, 0.7196, 0.471], ["O", 0.327, 0.125, 0.4218], ["Ga", 0.3214, 0.9638, 0.5642], ["O", 0.3459, 0.0699, 0.6267], ["O", 0.0636, 0.0236, 0.6824], ["O", 0.0927, 0.6348, 0.6182], ["Ga", 0.3748, 0.5742, 0.3092], ["B", 0.8214, 0.133, 0.8377], ["O", 0.7256, 0.0258, 0.807], ["O", 0.3766, 0.7148, 0.6262], ["Ga", 0.4349, 0.252, 0.474], ["O", 0.0711, 0.8203, 0.4543], ["B", 0.2761, 0.1825, 0.796], ["Ga", 0.017, 0.4162, 0.7436], ["O", 0.499, 0.5267, 0.7764], ["O", 0.2796, 0.0725, 0.5201], ["B", 0.6332, 0.5871, 0.7615], ["Ga", 0.7326, 0.2257, 0.6857], ["O", 0.531, 0.0477, 0.5628], ["O", 0.0654, 0.5121, 0.9015], ["O", 0.9572, 0.1557, 0.8387], ["O", 0.7475, 0.3661, 0.4011], ["O", 0.2767, 0.7618, 0.828], ["O", 0.0533, 0.028, 0.3757], ["O", 0.8649, 0.3639, 0.4768], ["O", 0.9363, 0.5832, 0.4372], ["O", 0.8981, 0.3804, 0.6924], ["B", 0.5788, 0.1877, 0.542], ["Ga", 0.7193, 0.8747, 0.5308], ["B", 0.7019, 0.4704, 0.8228], ["B", 0.8205, 0.0848, 0.6191], ["O", 0.0233, 0.2946, 0.26], ["O", 0.9367, 0.7193, 0.6391], ["Ga", 0.84, 0.1659, 0.2687], ["O", 0.613, 0.2896, 0.578], ["O", 0.2344, 0.0412, 0.3211], ["O", 0.5016, 0.4308, 0.4336], ["O", 0.2596, 0.4872, 0.8177], ["O", 0.4836, 0.716, 0.268], ["Ga", 0.8417, 0.6424, 0.2598], ["O", 0.1864, 0.7164, 0.4085], ["B", 0.7441, 0.9986, 0.3632], ["B", 0.6161, 0.0379, 0.788], ["Ga", 0.4666, 0.5401, 0.4894], ["O", 0.2607, 0.3371, 0.7061], ["Ga", 0.8859, 0.7055, 0.4819], ["B", 0.0548, 0.713, 0.4162], ["O", 0.643, 0.1403, 0.751], ["B", 0.7032, 0.3089, 0.3527], ["B", 0.8663, 0.7061, 0.3671], ["O", 0.0203, 0.7913, 0.2552], ["Ga", 0.646, 0.732, 0.4002], ["Ga", 0.337, 0.4246, 0.8689], ["B", 0.1324, 0.0855, 0.3332], ["H", 0.0858, 0.0838, 0.2302], ["H", 0.6658, 0.6595, 0.2047], ["H", 0.8721, 0.9879, 0.2263], ["H", 0.0202, 0.9229, 0.223], ["H", 0.1405, 0.3847, 0.915], ["H", 0.8287, 0.5804, 0.8825], ["H", 0.4492, 0.2951, 0.8379], ["H", 0.5636, 0.6145, 0.8701]]}, "definitions": "The barrier for holes is the channel's valence edge less the insulator's, and that for electrons is the insulator's conduction edge less the channel's. By our own rule, the glass's valence edge passes over one filled level for every 20 anions, which in oxides usually puts it 0.2 to 0.7 eV under the highest, and with nitrogen can put it further. Its conduction edge passes over up to as many empty levels that are spread over fewer than ten atoms.", "run_times": ["r²SCAN and HSE06 on the channel in our DFT code, 2 runs (3 to 12 atoms): 8 to 30 s each on 16 vCPUs (AMD EPYC, Intel Xeon).", "melt, quench and vibrations of the glass with PET-MAD, 6 runs (125 atoms): 2,624 to 2,868 s each on 4 vCPUs (AMD EPYC).", "r²SCAN relaxation of the glass in our DFT code, 6 runs (125 atoms): 252 to 735 s each on 16 vCPUs (AMD EPYC).", "levels of the glass in our DFT code, once with HSE06 and twice with dielectric-dependent PBE0, 6 runs (125 atoms): 274 to 539 s each on 16 vCPUs (AMD EPYC, Intel Xeon).", "melt and quench of the film with PET-MAD, 16 runs (152 atoms): 1,190 to 2,886 s each on 4 vCPUs (AMD EPYC, Intel Xeon).", "relaxation of the sheet on the film with PET-MAD and D3, 16 runs (188 atoms): 301 to 707 s each on 4 vCPUs (AMD EPYC, Intel Xeon).", "r²SCAN+rVV10 relaxation of the stack in our DFT code, 16 runs (188 atoms): 65 to 284 s each on 16 vCPUs (AMD EPYC, Intel Xeon)."]}